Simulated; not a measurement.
{"material": "amorphous SiO₂/largely crystalline HfO₂ with an oxide layer of 50% Sr and 50% Zr", "family": "dipole layers between amorphous silica and largely crystalline hafnia", "design": {"dopant": "Zr", "codopant": "Sr", "share": 50}, "added_cations_1e14_per_cm2": {"Sr": 3.63, "Zr": 3.63}, "method": "Learned potentials made this structure. NEP89 quenched the two films, and PET-MAD relaxed them, and then, with every mass set to 25 u, melted the middle of the stack at 5000 K, held it at 3200 K for 4.5 ps, cooled it to 1400 K in 9 ps and then to 100 K, and relaxed it. r²SCAN at 500 eV (PAW, Γ point, dipole correction) then relaxed it for up to 12 steps, towards 0.12 eV/Å. Atoms tagged 0 stayed where the potentials put them, and those tagged 2 moved as one body. The undoped stacks' and crystalline oxides' values were calculated beforehand in the DFT code, with the same PAW files. A threshold shift is the vacuum step of a blank, which is the same stack with a layer of HfO₂, less this stack's.", "check_against_measurements": "This method missed its check: for six elements, differences between mean shifts were 0.32 V off, where 0.25 was allowed and predicting no change gives 0.44. That supports a large change's direction, and not its size. The other quantities are unchecked. Measured with Sr alone, in other stacks: the most negative of five caps of unknown dose (Kirsch et al., Applied Physics Letters, 2008), whose shifts were 0.25 to 0.6 V in size (Sivasubramani et al., VLSI Symposium 2007). No measured shift was compared for Zr.", "limits": "There is no silicon channel, gate metal or fixed charge, and the layer was put at the interface by hand. The potentials have no explicit long-range electrostatics. PET-MAD's energies favour large dipoles more than r²SCAN's do, so it probably exaggerates differences between layers. The slab's free faces can set its gap. The melt's height is fixed by an assumed volume for each oxide, which the added thickness mostly repeats.", "note": "This is one small glass. Its step scatters from glass to glass by 0.6 to 1.2 V, depending on the layer, so only the mean of many is a prediction. A state's shares are as the DFT code divides it among the atoms, and another division would give other shares.", "zero_of_the_shifts": "The blank only adds HfO₂ to HfO₂, which should shift nothing, yet its vacuum step lies 0.26 ± 0.05 V from that of the stack with no layer, for an unknown cause. So the zero of these shifts is unsure by about that much, and those from the blank were mostly more negative than the measured ones.", "threshold_shift_of_all_cells_V": {"mean": -0.602, "standard_error": 0.078, "cells": 128, "mean_from_the_stack_with_no_layer": -0.338}, "r2SCAN": {"vacuum_step_hafnia_less_silica_eV": -1.132, "slab_gap_eV": 3.463, "highest_filled_state_shares": {"Si": 0.05, "O": 0.94, "Hf": 0.0, "Zr": 0.0, "Sr": 0.0}, "lowest_empty_state_shares": {"Si": 0.0, "O": 0.4, "Hf": 0.54, "Zr": 0.06, "Sr": 0.0}, "threshold_shift_V": -0.95, "largest_force_left_eV_per_angstrom": 0.108, "dopants": {"Sr": {"effective_coordination_number": 5.16, "oxygen_bond_angstrom": 2.562, "share_of_its_oxygens_on_Si": 0.75, "share_of_its_oxygens_on_Hf": 0.35}, "Zr": {"effective_coordination_number": 5.63, "oxygen_bond_angstrom": 2.102, "share_of_its_oxygens_on_Si": 0.2, "share_of_its_oxygens_on_Hf": 0.85}}, "Si_O_Si_bridges": 42, "oxygens_on_one_Si": 12, "O_O_bonds": 0}, "structure_from_the_learned_potentials": {"cell_angstrom": [10.5, 10.5, 29.0], "elements": "Si Si Si O O Si O Si O O O O O Si O Si O Si O O O Si O O Si O O O O O Si Si Si O Si Si O Si O O O O Si O Si O O O O O Si Si O O O Si Si O O O Si O O Si O O O O O O O O Hf O O O Hf O O O O O O O O O O O Hf Hf O O O O Hf O Hf Hf Hf Hf Hf O O O O Hf O Hf O Hf Hf O O O O Hf O O Hf O Hf Hf Hf O O Hf Hf O Hf Hf O O O O Hf O O O O O O O O O O O Zr O O O O Sr O Zr Sr Sr Zr O O O O Sr Zr O", "tags": "10000010011110101010001000001111110011000001101000111111111011110110100012221221221222211111122111212121121212221121112221122111221221211122122111111111111111111111", "positions_angstrom": [[4.302, 7.18, 11.682], [4.351, 6.326, 8.768], [2.448, 8.462, 7.92], [2.838, 4.144, 6.079], [7.627, 9.33, 5.222], [5.653, 1.527, 7.669], [5.047, 0.869, 9.016], [7.677, 0.293, 5.916], [6.146, 0.677, 6.35], [3.066, 0.228, 13.474], [7.392, 8.058, 19.01], [4.115, 6.193, 10.375], [3.16, 10.476, 10.756], [7.079, 5.138, 6.022], [7.315, 9.89, 10.631], [1.261, 4.443, 6.329], [1.488, 3.876, 10.564], [0.442, 7.311, 6.27], [5.082, 8.533, 11.306], [1.574, 8.473, 6.536], [0.241, 3.421, 5.528], [9.214, 2.897, 5.844], [8.854, 5.606, 12.175], [8.537, 1.519, 5.185], [8.112, 7.9, 5.852], [5.745, 7.101, 8.61], [7.882, 7.853, 7.473], [10.353, 6.924, 7.721], [9.442, 4.216, 9.881], [2.785, 2.89, 18.31], [0.074, 7.58, 9.224], [8.921, 10.166, 10.494], [4.87, 6.998, 14.455], [0.472, 6.23, 10.044], [7.291, 6.694, 8.462], [4.309, 4.074, 6.758], [6.582, 3.956, 15.68], [6.638, 5.377, 16.442], [3.362, 9.729, 8.267], [4.557, 2.524, 7.07], [8.149, 4.062, 5.46], [8.451, 0.153, 7.334], [8.473, 1.536, 8.202], [9.592, 8.69, 9.999], [3.386, 0.555, 9.22], [7.405, 5.312, 7.614], [1.428, 8.448, 9.166], [3.285, 7.091, 7.834], [7.002, 2.208, 8.272], [9.685, 7.836, 5.417], [6.249, 9.596, 11.852], [8.28, 5.065, 10.753], [8.073, 6.488, 9.841], [3.246, 2.324, 11.935], [6.917, 4.265, 10.802], [2.328, 6.084, 13.427], [3.686, 0.713, 12.08], [9.104, 0.996, 9.589], [8.411, 2.088, 14.488], [4.376, 4.826, 8.192], [1.877, 3.301, 12.035], [7.128, 9.031, 13.064], [2.771, 7.218, 12.309], [0.471, 4.631, 9.525], [0.984, 4.418, 7.949], [2.683, 1.916, 9.004], [5.331, 0.488, 12.122], [9.368, 2.627, 7.442], [10.31, 4.301, 20.109], [7.318, 6.586, 5.287], [1.026, 5.926, 5.692], [5.529, 4.662, 5.832], [4.032, 1.128, 18.405], [3.777, 6.327, 21.992], [6.264, 1.08, 23.751], [3.777, 9.826, 21.994], [7.028, 1.998, 16.103], [6.306, 6.327, 21.794], [1.059, 6.323, 21.816], [2.766, 4.344, 16.314], [6.263, 4.578, 23.749], [3.465, 1.073, 23.812], [5.137, 1.223, 20.154], [8.704, 8.074, 23.815], [1.019, 4.573, 23.772], [6.264, 8.083, 23.744], [9.033, 2.82, 22.0], [0.165, 4.343, 16.18], [6.573, 2.866, 19.597], [6.3, 9.625, 19.608], [8.172, 5.617, 16.862], [2.405, 4.76, 19.85], [2.359, 9.179, 15.858], [6.306, 9.834, 21.79], [2.316, 6.324, 23.395], [5.153, 4.517, 20.018], [6.452, 6.4, 19.638], [1.422, 6.623, 19.685], [10.151, 1.071, 22.295], [0.491, 9.582, 16.068], [7.557, 9.825, 23.379], [2.419, 8.327, 19.553], [1.06, 9.825, 21.814], [8.1, 2.827, 17.923], [0.206, 6.05, 18.171], [2.315, 2.822, 23.395], [5.734, 0.712, 15.409], [10.148, 4.571, 22.297], [10.451, 8.064, 20.223], [7.557, 6.324, 23.382], [2.316, 9.824, 23.396], [9.033, 9.822, 21.998], [2.688, 6.391, 17.856], [10.365, 1.114, 20.191], [6.308, 2.823, 21.792], [9.19, 1.109, 18.427], [9.758, 9.708, 14.456], [7.593, 0.878, 19.601], [7.556, 2.821, 23.381], [3.464, 8.074, 23.811], [4.895, 4.576, 22.276], [1.611, 2.728, 16.511], [9.368, 4.548, 18.24], [1.061, 2.818, 21.813], [3.779, 2.825, 21.996], [1.124, 9.742, 19.76], [3.863, 10.3, 15.213], [5.177, 7.979, 20.208], [4.894, 8.078, 22.273], [4.896, 1.076, 22.275], [0.632, 1.269, 15.394], [1.02, 8.075, 23.772], [8.703, 4.571, 23.813], [2.411, 0.851, 19.612], [10.149, 8.074, 22.297], [7.721, 4.765, 19.536], [0.191, 2.655, 18.072], [8.205, 0.445, 16.798], [1.02, 1.076, 23.772], [8.706, 1.07, 23.814], [3.363, 6.373, 14.718], [9.034, 6.323, 22.003], [3.463, 4.575, 23.81], [5.65, 5.68, 17.738], [5.153, 10.017, 18.03], [5.482, 2.571, 17.912], [3.723, 4.736, 18.227], [4.867, 8.573, 14.762], [2.515, 4.586, 12.838], [9.618, 10.478, 11.92], [3.138, 1.236, 16.489], [4.92, 3.294, 10.242], [0.037, 7.691, 16.168], [9.942, 1.088, 13.699], [9.122, 4.51, 14.262], [9.532, 7.944, 12.636], [1.354, 2.864, 19.814], [5.16, 6.531, 12.911], [0.643, 2.616, 12.836], [0.13, 10.147, 17.982], [0.872, 6.256, 14.074], [7.229, 9.096, 15.5], [1.269, 6.116, 16.324], [6.157, 6.498, 15.33]]}, "structure_after_r2SCAN": {"cell_angstrom": [10.5, 10.5, 29.0], "elements": "Si Si Si O O Si O Si O O O O O Si O Si O Si O O O Si O O Si O O O O O Si Si Si O Si Si O Si O O O O Si O Si O O O O O Si Si O O O Si Si O O O Si O O Si O O O O O O O O Hf O O O Hf O O O O O O O O O O O Hf Hf O O O O Hf O Hf Hf Hf Hf Hf O O O O Hf O Hf O Hf Hf O O O O Hf O O Hf O Hf Hf Hf O O Hf Hf O Hf Hf O O O O Hf O O O O O O O O O O O Zr O O O O Sr O Zr Sr Sr Zr O O O O Sr Zr O", "tags": "10000010011110101010001000001111110011000001101000111111111011110110100012221221221222211111122111212121121212221121112221122111221221211122122111111111111111111111", "positions_angstrom": [[4.282, 7.02, 11.694], [4.351, 6.326, 8.768], [2.448, 8.462, 7.92], [2.838, 4.144, 6.079], [7.627, 9.33, 5.222], [5.653, 1.527, 7.669], [5.061, 0.847, 9.009], [7.677, 0.293, 5.916], [6.146, 0.677, 6.35], [3.062, -0.091, 13.406], [7.319, 7.533, 18.87], [4.058, 6.113, 10.346], [3.177, 10.335, 10.706], [7.079, 5.138, 6.022], [7.271, 9.762, 10.562], [1.261, 4.443, 6.329], [1.354, 3.72, 10.56], [0.442, 7.311, 6.27], [5.043, 8.381, 11.322], [1.574, 8.473, 6.536], [0.241, 3.421, 5.528], [9.214, 2.897, 5.844], [8.764, 5.373, 12.134], [8.537, 1.519, 5.185], [8.112, 7.9, 5.852], [5.745, 7.101, 8.61], [7.882, 7.853, 7.473], [10.353, 6.924, 7.721], [9.368, 4.159, 9.786], [2.743, 2.379, 18.199], [0.099, 7.528, 9.217], [8.872, 10.071, 10.423], [4.899, 6.585, 14.386], [0.436, 6.161, 10.045], [7.291, 6.694, 8.462], [4.309, 4.074, 6.758], [6.438, 3.482, 15.586], [6.584, 4.895, 16.334], [3.362, 9.729, 8.267], [4.557, 2.524, 7.07], [8.149, 4.062, 5.46], [8.451, 0.153, 7.334], [8.473, 1.536, 8.202], [9.561, 8.62, 9.9], [3.416, 0.527, 9.231], [7.405, 5.312, 7.614], [1.454, 8.389, 9.185], [3.285, 7.091, 7.834], [7.002, 2.208, 8.272], [9.685, 7.836, 5.417], [6.228, 9.449, 11.803], [8.186, 4.945, 10.68], [8.026, 6.44, 9.866], [3.16, 2.096, 11.95], [6.81, 4.176, 10.664], [2.35, 5.797, 13.396], [3.678, 0.517, 12.062], [9.066, 0.951, 9.592], [8.38, 1.74, 14.437], [4.376, 4.826, 8.192], [1.798, 3.08, 11.999], [7.122, 8.838, 12.974], [2.779, 7.028, 12.375], [0.416, 4.559, 9.513], [0.984, 4.418, 7.949], [2.721, 1.903, 9.079], [5.324, 0.332, 12.101], [9.368, 2.627, 7.442], [10.239, 3.754, 19.993], [7.318, 6.586, 5.287], [1.026, 5.926, 5.692], [5.529, 4.662, 5.832], [3.973, 0.606, 18.298], [3.705, 5.773, 21.866], [6.192, 0.527, 23.625], [3.705, 9.273, 21.868], [6.97, 1.552, 16.006], [6.234, 5.774, 21.668], [0.987, 5.769, 21.689], [2.725, 3.86, 16.203], [6.191, 4.024, 23.622], [3.393, 0.519, 23.686], [5.071, 0.672, 20.035], [8.632, 7.521, 23.688], [0.947, 4.02, 23.645], [6.192, 7.53, 23.618], [8.961, 2.266, 21.874], [0.117, 3.862, 16.083], [6.514, 2.34, 19.484], [6.218, 9.088, 19.476], [8.128, 5.078, 16.74], [2.334, 4.23, 19.73], [2.307, 8.674, 15.643], [6.234, 9.28, 21.664], [2.244, 5.77, 23.269], [5.087, 3.978, 19.891], [6.391, 5.879, 19.516], [1.361, 6.099, 19.579], [10.079, 0.518, 22.169], [0.452, 9.09, 15.922], [7.485, 9.271, 23.253], [2.353, 7.806, 19.444], [0.988, 9.271, 21.688], [8.045, 2.318, 17.837], [0.131, 5.544, 18.076], [2.243, 2.269, 23.268], [5.691, 0.265, 15.314], [10.076, 4.018, 22.171], [10.384, 7.531, 20.091], [7.485, 5.771, 23.256], [2.244, 9.27, 23.269], [8.961, 9.269, 21.872], [2.626, 5.895, 17.758], [10.291, 0.573, 20.066], [6.236, 2.269, 21.666], [9.139, 0.591, 18.3], [9.733, 9.315, 14.32], [7.525, 0.325, 19.451], [7.484, 2.267, 23.255], [3.392, 7.52, 23.685], [4.823, 4.023, 22.149], [1.571, 2.255, 16.408], [9.313, 4.025, 18.14], [0.989, 2.264, 21.686], [3.707, 2.272, 21.87], [1.05, 9.21, 19.63], [3.824, 9.846, 15.118], [5.112, 7.438, 20.08], [4.822, 7.524, 22.147], [4.824, 0.523, 22.149], [0.618, 0.809, 15.303], [0.948, 7.522, 23.646], [8.631, 4.017, 23.686], [2.338, 0.327, 19.49], [10.077, 7.521, 22.171], [7.654, 4.251, 19.42], [0.139, 2.14, 17.951], [8.174, -0.014, 16.648], [0.948, 0.522, 23.646], [8.634, 0.517, 23.687], [3.421, 5.937, 14.667], [8.962, 5.77, 21.876], [3.391, 4.022, 23.684], [5.588, 5.192, 17.617], [5.074, 9.483, 17.895], [5.437, 2.037, 17.806], [3.657, 4.231, 18.115], [4.891, 8.15, 14.708], [2.56, 4.358, 12.695], [9.577, 10.302, 11.85], [3.075, 0.72, 16.404], [4.708, 3.315, 10.275], [-0.049, 7.225, 16.095], [9.909, 0.759, 13.656], [9.085, 4.171, 14.161], [9.386, 7.701, 12.445], [1.301, 2.321, 19.693], [5.184, 6.242, 12.809], [0.581, 2.413, 12.843], [0.087, 9.649, 17.842], [0.896, 5.857, 14.052], [7.226, 8.666, 15.396], [1.196, 5.644, 16.252], [6.196, 6.052, 15.22]]}, "run_times": ["melt and quench of 2 cells with the learned potential PET-MAD, 64 runs (164 atoms): 3,184 to 4,962 s each on 4 vCPUs (AMD EPYC, Intel Xeon).", "r²SCAN relaxation, 128 runs (164 atoms): 120 to 1,260 s each on 16 vCPUs (AMD EPYC, Intel Xeon).", "HSE06 single point, 4 runs (164 atoms): 461 to 1,024 s each on 16 vCPUs (AMD EPYC, Intel Xeon)."]}